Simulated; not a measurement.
{"reaction": "[AlH2Me]2 → 2 AlH2Me", "what": "Splitting the dimer of dihydrido(methyl)aluminium, in the gas", "ligands": {"Me": "methyl"}, "about": "Each species is calculated as one uncharged molecule in vacuum, in its lowest form found, whatever its form in a real solid, liquid or vapour. Molecules are chosen to fill series, and some have never been made.", "series": ["Splitting the dimer of MH2Me, in the gas", "Splitting the dimer of AlH2Z, in the gas"], "method": {"program": "The DFT code, in Gaussian basis sets, with all electrons and scalar relativity (X2C).", "structures": "Shapes, conformers and spins were searched with the learned potential OrbMol-v2. The lowest few of each spin were then relaxed in PBE0-D3(BJ), which also gave the harmonic vibrations. That used x2c-TZVPPall on C and H, and the energies' basis on other atoms.", "energies": "Single points on those structures, each with a search for lower electronic states, in x2c-TZVPPall (quadruple zeta from K on) with added diffuse functions, and with no counterpoise correction. Open shells are unrestricted, and so is a singlet where that lowers it. Each species has the spin that is lowest in ωB97M-V, which is the main method. ωB97M(2) is a double hybrid.", "CCSD(T)": "On restricted Hartree–Fock orbitals, in x2c-TZVPPall, plus MP2's change on going to x2c-QZVPPall with added diffuse functions. Hf to Hg instead have cc-pwCVTZ-PP and cc-pwCVQZ-PP, with core potentials. The valence is correlated, with any shells just under it, and the rest is frozen. It isn't extrapolated to a complete basis.", "thermal_terms": "An ideal gas at 1 bar, of rigid rotors with PBE0-D3(BJ)'s unscaled harmonic vibrations. The entropy of modes under about 100 cm⁻¹ is damped by Grimme's formula. Only one conformer counts, so entropies and free energies of floppy molecules are rough. All the methods share these terms, and the spin–orbit shift.", "charges_and_bond_orders": "Intrinsic charges and spin populations come from the DFT code's own form of intrinsic atomic orbitals, and bond orders are Wiberg–Mayer indices in similar orbitals.", "spin_orbit_coupling": "Only degenerate radicals' first-order lowering is counted, from their PBE0 orbitals, or for a free atom from the DFT code's built-in PBE atom."}, "check_against_measurements": "This reaction counts as unchecked, as the check had too few cases like it. On 20 measured enthalpies of splitting dimers (halides of Li, Na, K, Al, Ga, In, Sn and Fe, and Al2Me6), ωB97M-V is off by a mean of 5 kJ/mol (3.1%), and passes the marks that were set beforehand.", "check_of_the_search": "Of 139 random reactions that were searched again, with 2.5 times the effort and other random starts, 0 of 263 species and 2 of 32 saddles came out over 4 kJ/mol lower. The largest fall in a barrier was 41 kJ/mol (13%). The reaction enthalpies moved by a mean of 0.1 kJ/mol (0.04%). That leaves out 1 whose repeat hadn't ended.", "products_less_reactants": {"enthalpy_at_298_K_kJ_per_mol": {"ωB97M-V": 140.3, "PBE0-D3(BJ)": 154.7, "r²SCAN-D4": 157.6, "ωB97M(2)": 142.2, "CCSD(T)": 145.2}, "agreement": "The 5 values agree on its sign. They span 17 kJ/mol, or 12% of ωB97M-V's.", "its_parts_kJ_per_mol": {"ωB97M-V electronic energy": 152.8, "spin–orbit shift": 0.0, "PBE0-D3(BJ) zero-point energy": -16.6, "heating to 298 K": 4.2}, "PBE0-D3(BJ)_entropy_at_298_K_J_per_mol_K": 177, "ωB97M-V_Gibbs_energy_at_1_bar_kJ_per_mol": {"298 K": 87, "500 K": 51, "700 K": 16}, "D3(BJ)_dispersion's_part_of_PBE0's_value_kJ_per_mol": 8.6}, "ceilings_on_the_rate": {"method": "A rough ceiling, as no path was searched: the equilibrium constant, times the rate at which the two products would rejoin if every collision of hard spheres 5 Å across did so, and at most kT/h. A barrier to rejoining, a change of spin or the need to line up makes the real rate lower, perhaps by powers of ten. It's the forward rate alone, in the high-pressure limit, so a small molecule at a reactor's pressure can be far slower, and a surface far faster. The rates aren't checked against measurements, and an error of 10 kJ/mol changes one 8-fold at 300 °C. The methods share their entropies, whose error can be tenfold too, and isn't in the spread.", "200 °C": {"log10_of_the_rate_per_s": {"ωB97M-V": 3.4, "PBE0-D3(BJ)": 1.8, "r²SCAN-D4": 1.5, "ωB97M(2)": 3.2, "CCSD(T)": 2.9}, "spread_across_methods_in_powers_of_ten": 1.9, "in_ωB97M-V": {"set_by": "the products' parting", "ΔH_kJ_per_mol": 140, "log10_of_the_prefactor_of_exp(−ΔH/RT)_per_s": 18.9}}, "300 °C": {"log10_of_the_rate_per_s": {"ωB97M-V": 6.1, "PBE0-D3(BJ)": 4.8, "r²SCAN-D4": 4.5, "ωB97M(2)": 5.9, "CCSD(T)": 5.6}, "spread_across_methods_in_powers_of_ten": 1.6, "in_ωB97M-V": {"set_by": "the products' parting", "ΔH_kJ_per_mol": 139, "log10_of_the_prefactor_of_exp(−ΔH/RT)_per_s": 18.8}}, "400 °C": {"log10_of_the_rate_per_s": {"ωB97M-V": 7.9, "PBE0-D3(BJ)": 6.8, "r²SCAN-D4": 6.6, "ωB97M(2)": 7.8, "CCSD(T)": 7.6}, "spread_across_methods_in_powers_of_ten": 1.3, "in_ωB97M-V": {"set_by": "the products' parting", "ΔH_kJ_per_mol": 138, "log10_of_the_prefactor_of_exp(−ΔH/RT)_per_s": 18.7}}}, "species": [{"species": "[AlH2Me]2", "name": "dihydrido(methyl)aluminium dimer", "formula": "C2H10Al2", "spin": "singlet", "starts_relaxed": {"by the learned potential": 64, "by DFT, until clearly higher": 3}, "in_PBE0-D3(BJ)": {"bonds_to_the_centre": [{"ligand": "H", "count": 2, "binds": "bridging", "distances_Å": {"Al–H": [1.743, 1.743]}, "sum_of_those_bonds'_orders": 0.89, "ligand's_intrinsic_charge_e": -0.22}, {"ligand": "H", "count": 2, "distances_Å": {"Al–H": 1.581}, "bond_order": 0.92, "relaxed_force_constant_N_per_m": 213, "ligand's_intrinsic_charge_e": -0.22}, {"ligand": "Me", "count": 2, "distances_Å": {"Al–C": 1.946}, "bond_order": 0.88, "relaxed_force_constant_N_per_m": 235, "ligand's_intrinsic_charge_e": -0.36}], "angles_degrees": {"C–Al–H": [111, 128], "H–Al–H": [83, 108]}, "distance_between_the_centres_Å": 2.604, "bond_order_between_the_centres": 0.33, "centre's_charge_e": {"intrinsic": 0.79, "Bader": 2.27}, "dipole_moment_D": 0.01, "highest_filled_level_eV": -8.07, "orbital_gap_eV": 7.52, "zero_point_energy_kJ_per_mol": 267.2, "entropy_at_298_K_J_per_mol_K": 366, "strongest_harmonic_infrared_bands_[cm⁻¹,km/mol]": [[721, 336], [826, 261], [1283, 281], [1462, 1079], [1930, 317]], "atoms_Å": "Al 0.000 0.000 0.000; H -1.252 0.822 0.892; H -0.670 -1.215 -0.758; C 1.673 0.009 0.995; H 2.506 -0.317 0.367; H 1.624 -0.675 1.847; H 1.911 1.003 1.379; Al -1.362 2.214 -0.150; H -0.107 1.395 -1.040; H -0.694 3.431 0.607; C -3.033 2.197 -1.149; H -3.870 2.505 -0.517; H -2.992 2.892 -1.992; H -3.260 1.205 -1.545"}}, {"species": "AlH2Me", "name": "dihydrido(methyl)aluminium", "formula": "CH5Al", "spin": "singlet", "starts_relaxed": {"by the learned potential": 24, "by DFT, until clearly higher": 3}, "in_PBE0-D3(BJ)": {"bonds_to_the_centre": [{"ligand": "H", "count": 2, "distances_Å": {"Al–H": 1.589}, "bond_order": 0.91, "relaxed_force_constant_N_per_m": 207, "ligand's_intrinsic_charge_e": -0.24}, {"ligand": "Me", "count": 1, "distances_Å": {"Al–C": 1.949}, "bond_order": 0.86, "relaxed_force_constant_N_per_m": 232, "ligand's_intrinsic_charge_e": -0.38}], "angles_degrees": {"C–Al–H": [120, 121], "H–Al–H": [119]}, "centre's_charge_e": {"intrinsic": 0.86, "Bader": 2.25}, "dipole_moment_D": 0.75, "highest_filled_level_eV": -8.09, "orbital_gap_eV": 6.76, "zero_point_energy_kJ_per_mol": 125.3, "entropy_at_298_K_J_per_mol_K": 272, "strongest_harmonic_infrared_bands_[cm⁻¹,km/mol]": [[464, 53], [709, 197], [749, 98], [797, 271], [1903, 422]], "atoms_Å": "Al 0.000 0.000 0.000; H -0.829 -0.392 -1.297; H -0.745 0.030 1.403; C 1.886 0.470 -0.143; H 2.400 -0.112 -0.913; H 1.979 1.522 -0.436; H 2.426 0.353 0.799"}}], "notes_on_the_results": {"remarks": ["The dimer is bridged by 2 H."]}, "run_times": ["search over shapes, conformers and spins, with the learned potential OrbMol-v2, 2 runs (7 to 14 atoms): 16 to 157 s each on 4 vCPUs (AMD EPYC).", "PBE0-D3(BJ) relaxations and vibrations, in the DFT code, 2 runs (7 to 14 atoms): 26 to 159 s each on 4 vCPUs (AMD EPYC).", "single points in four functionals, with PBE0's charges and bond orders, in the DFT code, 2 runs (7 to 14 atoms): 22 to 58 s each on 4 vCPUs (AMD EPYC).", "CCSD(T) in a triple-zeta basis, and MP2 in a quadruple-zeta one, in the DFT code (14 atoms): 25 s on 16 vCPUs (AMD EPYC).", "CCSD(T) in a triple-zeta basis, and MP2 in a quadruple-zeta one, in the DFT code (7 atoms): 8 s on 4 vCPUs (AMD EPYC)."]}